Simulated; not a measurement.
{"formula": "NiMn2SnO6", "space_group": "P1", "property": "a calculation that gave no result", "of": {"calculation": "magnetocrystalline anisotropy", "settings": {"functional": "r2SCAN", "self-consistent": false}}, "method": {"name": "magnetocrystalline anisotropy, for the crystal as relaxed in r²SCAN+U (U = 2.4 eV on Ni and 1.7 eV on Mn)", "program": "dft"}, "notes": ["The remaining notes are on the crystal's structure and ground state.", "In our tests on oxides, the gap in r²SCAN with a U missed measured ones by 0.5 eV on average, and was about as often too wide as too narrow.", "r²SCAN+U can choose the wrong magnetic order, or give one to a crystal that really has none."], "structure": {"cell": {"a": 5.125, "b": 5.17, "c": 5.452, "alpha": 64.54, "beta": 62.16, "gamma": 60.52}, "sites": [["Ni", "1a", 0, 0, 0], ["Mn", "1a", 0.2953, 0.2949, 0.1045], ["Mn", "1a", 0.7938, 0.7975, 0.6083], ["Sn", "1a", 0.4953, 0.5005, 0.4967], ["O", "1a", 0.0957, 0.3987, 0.8289], ["O", "1a", 0.176, 0.8916, 0.3312], ["O", "1a", 0.4187, 0.7098, 0.7952], ["O", "1a", 0.5737, 0.2081, 0.2957], ["O", "1a", 0.6876, 0.0957, 0.8051], ["O", "1a", 0.9026, 0.5869, 0.3128]], "relaxed_in": "r²SCAN+U (U = 2.4 eV on Ni and 1.7 eV on Mn)", "starting_structure": "a calculated one from the Alexandria database"}, "ground_state": {"method": "r²SCAN+U", "program": "dft", "energy_above_hull_meV_per_atom": 69, "magnetic_order": "ferrimagnetic"}, "notes_on_the_results": {"notes": ["The anisotropy is not settled, since the spins' response to spin–orbit coupling comes out unstable. An unstable response may be the method's fault, or the calculated collinear order may be no minimum."]}, "run_times": {"this_calculation": ["r²SCAN single point with force-theorem magnetic anisotropy, stopped by an error, 3 runs (10 atoms, 180 k-points, spin-polarised): 46 to 89 s each on 16 vCPUs (AMD EPYC), summing to 3.4 min."]}}